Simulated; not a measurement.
{"formula": "Ag3P2O7", "space_group": "Imma", "property": "lattice thermal conductivity", "of": {"temperature_K": 300}, "method": {"name": "the phonons' Boltzmann equation by relaxation times, with three-phonon and isotope scattering but none by spins, and wave-like tunnelling between branches, on forces from r²SCAN", "program": "The DFT code and phono3py 4.13, with our own scripts for the force constants", "known_error": "In our tests near 300 K, some in PBEsol, crystals that were too anharmonic for this method or had imaginary modes came out at 0.3 to 4 times the measured value."}, "notes": ["The crystal is taken as perfectly ordered, and any mixing of its elements on one kind of site, as in a solid solution, would usually lower the conductivity, and greatly if their masses differ widely.", "The forces are those of the antiferromagnetic state that was calculated, at 0 K. Heat that the spins carry is left out, and so is their scattering of phonons. That scattering would lower the lattice's part, above all where the spins are disordered. In our test at 300 K, MnF₂, MnO and MnTe, and NiO and Fe₂O₃ with a U, came out at 0.7 to 1.4 times their measured conductivities, but Cr₂O₃ at 3.4 times.", "An element's sites are numbered in the order in which the structure lists them.", "Wavevectors q are in the reciprocal axes of the conventional cell. After ≡ comes the shortest equivalent one.", "The remaining notes are on the crystal's structure and ground state.", "r²SCAN can choose the wrong magnetic order, or give one to a crystal that really has none."], "caution": "Some of these results are doubtful; see the notes after them.", "values": {"conductivity_W_per_m_K": null}, "structure": {"cell": {"a": 8.686, "b": 14.099, "c": 5.568}, "sites": [["Ag", "4c", 0.25, 0.25, 0.25], ["Ag", "8f", 0.2075, 0, 0], ["P", "8h", 0, 0.1461, 0.6132], ["O", "4e", 0, 0.25, 0.7358], ["O", "8h", 0, 0.0754, 0.8156], ["O", "16j", 0.1473, 0.139, 0.4618]], "relaxed_in": "r²SCAN", "starting_structure": "a calculated one from the Open Quantum Materials Database"}, "ground_state": {"method": "r²SCAN", "program": "dft", "energy_above_hull_meV_per_atom": 0, "magnetic_order": "antiferromagnetic"}, "notes_on_the_results": {"notes": ["The conductivity isn't settled, since the fitted force constants give imaginary phonons, among them one of 2i cm⁻¹ at the zone-boundary point q = (0, 0, 1) ≡ (0, 1, 0) (in the Brillouin zone of Imma), with 96% of its kinetic energy on Ag (87% on Ag2), which may be the fit's error or a real instability.", "With the imaginary modes simply left out, phono3py gives 0.84 W/(m K) at 300 K, as a mean over directions, with principal values from 0.74 to 0.89. That is by relaxation times and tunnelling, and without four-phonon scattering. It may be far off, and counts as no value. In our test in DFT, five real crystals with modes of up to 110i cm⁻¹ came out at 0.3 to 1.9 times their measured conductivities.", "In its harmonic spectrum, by frozen waves, a mode at Γ or on the zone's boundary is too soft, beside the calculation's noise, to be sure of its frequency or that it's real.", "The remaining notes are on the crystal's structure and ground state.", "The crystal's relaxation began in space group C2/c with 24 atoms in the primitive cell, and ended within 0.03 Å of the higher symmetry of space group Imma.", "Without a U, the gap in r²SCAN of a compound with moments on an open d shell can be several times too narrow."]}, "run_times": {"this_property": ["Drawing of randomly displaced supercells: 2 s on 4 vCPUs (AMD EPYC).", "r²SCAN single point, 62 runs (spin-polarised): from 55 s (72 atoms, 18 k-points) to 3.8 min (120 atoms, 24 k-points) on 16 vCPUs, summing to 2.1 h.", "phono3py, harmonic phonons, after a fit of force constants to given forces (24 atoms, 270 q-points): 83 s on 16 vCPUs (AMD EPYC).", "phono3py, phonon Boltzmann transport by relaxation times with three-phonon scattering, after a fit of force constants to given forces (24 atoms, 270 q-points): 3.1 min on 16 vCPUs (AMD EPYC).", "Together these used 35 vCPU-hours."]}}